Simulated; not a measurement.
{"formula": "HfF4", "space_group": "I4_1/amd", "property": "electric field gradients and quadrupole couplings", "method": {"name": "r²SCAN", "program": "dft", "known_error": "In our tests on 74 crystals, 83 quadrupole couplings of various elements lay typically 10% from the measured ones, and within 25% four times in five, though small ones can be far off."}, "notes": ["The gradients are for atoms at rest. Vzz is the tensor's principal value of largest size. A coupling is the size of eQVzz/h, for the isotope's tabulated quadrupole moment Q (Stone, IAEA, INDC(NDS)-0833, 2021).", "Spin–orbit coupling is left out, which can move the gradients at and beside Hf. In our tests it moved some heavy elements' by next to nothing, and Bi's in Bi₂Se₃ by over half.", "The remaining notes are on the crystal's structure and ground state.", "The gap of a halide in r²SCAN is typically 25 to 35% too narrow, by our tests."], "structure": {"origin_choice": 2, "cell": {"a": 6.492, "c": 5.646}, "sites": [["Hf", "4a", 0, 0.75, 0.125], ["F", "16h", 0, 0.0607, 0.1916]], "relaxed_in": "r²SCAN", "starting_structure": "a calculated one from the Open Quantum Materials Database"}, "values": {"sites": {"Hf": {"Vzz_1e21_V_per_m2": 16.0, "asymmetry": 0.0, "Vzz_axis": "along c", "isotope": "177Hf", "quadrupole_coupling_size_MHz": 1304, "highest_NQR_line_MHz": 279}, "F": {"Vzz_1e21_V_per_m2": 6.95, "asymmetry": 0.12}}}, "ground_state": {"method": "r²SCAN", "program": "dft", "energy_above_hull_meV_per_atom": 49, "magnetic_order": "none"}, "notes_on_the_results": {"notes": ["The remaining notes are on the crystal's structure and ground state.", "The crystal's relaxation began in space group I-42d with 10 atoms in the primitive cell, and ended within 0.03 Å of the higher symmetry of space group I4_1/amd.", "The crystal lies 49 meV per atom above another structure of this formula, one built by analogy with a form of ZrF₄, in space group P4_2/m.", "Another structure of this formula, a measured one (COD 1539700) in space group C2/c, lies 43 meV per atom below the crystal."]}, "run_times": {"this_property": ["r²SCAN single point with electric field gradients (10 atoms, 7×7×7 k-mesh): 12 s on 4 vCPUs (Intel Xeon)."]}}